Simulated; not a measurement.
{"formula": "Cs2AgPu3O12", "space_group": "R-3m", "property": "band gap", "method": {"name": "HSE06, without phonons or spin–orbit coupling", "program": "dft", "known_error": "We have no test on such magnets, and in our tests on four magnetic dioxides of actinides HSE06 missed the measured gap by 0.3 eV on average."}, "notes": ["Spin–orbit coupling, which is left out, splits a partly filled f shell, and may change this gap markedly.", "The remaining notes are on the crystal's structure and ground state.", "A partly filled 5f shell has several states in r²SCAN, and a calculation can end in one that is up to 0.1 eV per atom above the lowest, with another gap and another ranking of the magnetic orders.", "r²SCAN puts the filled 5f levels of plutonium too high and the empty ones too low, so the real gap may be much wider than r²SCAN's, as it was by 1.5 to 2 eV in our tests of three dioxides.", "r²SCAN can choose the wrong magnetic order, or give one to a crystal that really has none."], "caution": "The crystal's structure or ground state is in some doubt; see the notes after the results.", "structure": {"cell": {"a": 7.966, "c": 17.798}, "sites": [["Cs", "6c", 0, 0, 0.3841], ["Ag", "3a", 0, 0, 0], ["Pu", "9d", 0.5, 0, 0.5], ["O", "18h", 0.128, 0.872, 0.178], ["O", "18h", 0.1499, 0.8501, 0.9346]], "relaxed_in": "r²SCAN", "starting_structure": "a calculated one from the Alexandria database"}, "values": {"band_gap_eV": 1.97, "gap_type": "direct", "valence_top_at": "Γ", "conduction_bottom_at": "Γ", "least_direct_gap_eV": 1.97, "band_gap_with_spin_orbit_eV": null}, "ground_state": {"method": "r²SCAN", "program": "dft", "energy_above_hull_meV_per_atom": 29, "band_gap_eV": 0.86, "band_gap_with_spin_orbit_eV": 0.65, "magnetic_order": "ferrimagnetic", "kind_of_order_is_decided_in_this_method": false}, "notes_on_the_results": {"notes": ["Both edges belong to the majority spin.", "HSE06 with spin–orbit coupling isn't set up here for magnets. The change that the coupling makes in r²SCAN would leave a gap of 1.76 eV, but what it does to this partly filled shell there needn't hold in HSE06.", "The remaining notes are on the crystal's structure and ground state.", "The ground state's moments on plutonium are the spins alone, without the orbital moments that spin–orbit coupling brings. The real moments on plutonium, and their order, may be quite different, or they may vanish.", "The magnetic order is undecided, since the lowest states are too close to rank with confidence."]}, "run_times": {"this_property": ["HSE06 single point with band energies, 2 runs (18 atoms, 3×3×3 k-mesh, bands at 5 k-points, spin-polarised): 3.2 to 3.9 min each on 16 vCPUs (AMD EPYC).", "PBEsol+U single point, 2 runs (18 atoms, 2×2×2 k-mesh, spin-polarised): 30 to 42 s each on 4 vCPUs (Intel Xeon).", "PBEsol+U search for the lowest filling of the orbitals (18 atoms, 2×2×2 k-mesh, spin-polarised, light settings): 80 s on 4 vCPUs (Intel Xeon).", "Together these used 2.1 vCPU-hours."]}}